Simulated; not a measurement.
{"subject": "A step of wet etching: the In–O bond of In(OH)₂(H₂O)–OSi(OH)₃, attacked in water by H₂O₂, keeping its O–O bond, with 3 further water molecules", "context": "The cluster is a free molecule that stands for one site of a silicate of In, with no lattice to hold it. A metal starts with at most four neighbours here, fewer than it has in many solids, and so may react far more easily than its film. Its levels include its uptake of water, which is taken to be fast, so they aren't like for like with a nonmetal's. It can take up only the case's own few waters, which it shares with any second metal, so it may still have too few. The etchant is met in peroxide baths. Clusters and etchants are crossed systematically, so this needn't be a workable etch, and one step's rate isn't a film's etch rate.", "cluster_smiles": "O[Si](O)(O)[O:2][In:1]([OH])([OH])<-[OH2]", "etchant_smiles": "[OH:3]O", "numbered_atoms": "1 is the centre, 2 leaves it, and 3 or an atom like it attacks. Protons on N, O, S and halogens are free to move, so the names are of the starting forms.", "total_charge": 0, "method": {"search": "A learned potential (OrbMol-v2), with a correction for the solvent that we fitted to DFT, searched at random for the complexes, intermediates and saddles, with protons passing directly or by way of the other molecules. It kept only paths on which the named etchant breaks the named bond, though a water may bind the centre too, and which leave the cluster's other bonds whole. So an attack by another of the molecules, on another bond or on a capping group may be faster. It also left out structures with a further bridge to a metal, which can be much lower. Most of that search ran on a quicker network that we taught to copy the potential, which then refined the lowest. A second search tried more of the waters on each metal, and other ways of sharing them and their protons, at the minima and saddles of the likelier paths, and a third did so again at those that then seemed to decide the barrier. DFT converged those that seemed clearly lower, and ωB97M-V chose among them. B3LYP-D4 binds each of a metal's ligands about 10 kJ/mol more weakly than ωB97M-V. That, and its liking for H₃O⁺, were then allowed for in choosing those forms, the paths and the side wells. All structures are closed shells, so no path by way of radicals, or of the solid's own electrons and holes, was searched.", "structures_and_vibrations": "B3LYP-D4 in PySCF, in a C-PCM continuum of water with SMD's radii (but at least 2 Å for metals), then converged the lowest candidates, followed each saddle downhill to both its ends by relaxations in short steps, and gave the vibrations, by differences of its forces. Its basis is def2-SVP on H to F, and def2-TZVP on heavier atoms without the main groups' f functions, with diffuse functions on N, chalcogens and halogens. Every structure, vibration and energy here is from DFT or beyond. ", "energies": "Final energies are single points by PySCF, in the def2-TZVPD basis with density fitting, in SMD's continuum of water at 25 °C, with SMD18's radii for Br and I and at least 2 Å for each metal. Elements past Kr have def2's scalar-relativistic core potentials, and there is no other relativity, no spin–orbit coupling and no counterpoise correction. The second continuum is C-PCM, with 1.2 times the van der Waals radii (1.32 Å for H, and at least 2.4 Å for metals) and no surface tensions. The values in a vacuum are on the same structures. There most ions with two or more negative charges don't bind their last electrons, which only the basis holds in. CCSD(T) is a composite estimate of its basis limit in a vacuum, with ωB97M-V's solvation energy added: Hartree–Fock in quadruple zeta, MP2's correlation extrapolated from triple and quadruple zeta (both by PySCF), and Psi4's DLPNO-CCSD(T) less its local MP2 in triple zeta, with its normal cut-offs, but for a tight one on pairs and looser ones on triples. The bases are jun-cc-pV(n+d)Z for H, B to F and Al to Cl, cc-pwCVnZ for the d block, and aug-cc-pwCVnZ less its highest diffuse shell for the heavier p block, with core potentials from Cu on. The d block's outer cores and the heavier p block's d shells are correlated, and other cores are frozen. On 14 small reactions of ours, the local approximation was 0.014 eV (0.6% of their mean size) from canonical CCSD(T) on average, and at most 0.04 eV (3%), and bound every complex a little too weakly.", "charges_and_bond_orders": "Charges, Wiberg's bond orders (both in intrinsic atomic orbitals) and frontier levels are ωB97M-V's in SMD. Atoms are numbered by their lines in that point's own structure, and angles are in degrees.", "free_energies": "A free energy adds to each method's energy the zero-point and thermal terms of a rigid rotor and harmonic oscillator, with Grimme's free-rotor entropy for soft modes, at 1 mol/L. Each state is the lowest arrangement that was found for it, with no symmetry number or entropy of conformers, so values are for one bond. Changes of conformer and of hydrogen bonds, the moves of protons away from an intermediate's centre or within the reactants' and products' complexes, and a metal's uptake of water are all taken to be fast.", "barriers_and_rates": "The barrier is the largest rise in free energy along the path, from the separate reactants, their complex, or any intermediate that is reached before that rise's top. B3LYP-D4, with estimated thermal terms, judges which minima off the path are so reached. But where such a minimum seemed deep enough to raise the barrier, and its way in lay within about 30 kJ/mol of that top, ωB97M-V at 25 °C settles it for all methods. Every method's barrier is along the path that is lowest by ωB97M-V, which needn't be its own lowest. Rates are Eyring's, with no tunnelling or recrossing. The continuum is that of pure water at 25 °C at every temperature, which is a rough stand-in for a hot or concentrated bath, and its own entropy is counted in the energy. Bringing molecules together costs a gas's entropy here, so a barrier from the separate reactants probably grows too fast with temperature, by roughly 15 kJ/mol in 100 K, and these rates give no reliable activation energy."}, "known_errors": "These calculations missed their check against measurements, in every method. On 31 measured rates of molecules in water, ωB97M-V's barriers are 13 kJ/mol (17%) off on average, which is over a hundredfold in rate. It orders 49 of 53 clearly different pairs of molecules' rates rightly, but its differences are about as far off as the measured ones are large. Against 19 etch rates of Si, Ge and their compounds, each taken as one site's barrier, it's 27 kJ/mol (30%) off, and orders only 16 of 21 clear pairs rightly, so it doesn't predict selectivities. Its 22 activation energies are 30 kJ/mol (51%) too low on average. No molecule tested an oxidation, fluoride's attack on Si, or any bond of Si or Ge but Si–O, and nothing tested HfO₂, ZrO₂, a low-k film or any III–V compound but AlN. For metals, ωB97M-V's barriers are 15 kJ/mol (29%) too low on average for eight exchanges on dissolved Al and Ga. Against nine etch rates of metals' oxides they are 44 (54%) too low, and order only 8 of 14 clear pairs rightly. In our own tests, three new searches in place of the one, with an earlier and less thorough way of following them up, moved 102 barriers by 4 kJ/mol (6%) on average, 13 of them by over 10, and by at most 26. Converging and vibrating the structures again in a triple-zeta basis on every atom moved 21 smaller cases' barriers by 1.2 kJ/mol (1.4%) on average, and by at most 4. The forces leave out the grid's response. Adding it, on a finer grid, moved 34 structures' free energies by 0.3 kJ/mol on average (0.4% of a typical barrier), and by at most 3.", "separate_reactants": {"about": "The zero of every level is the cluster alone at 1 mol/L, and the etchant together with its waters at 1 mol/L, each in the continuum. Its metal has taken up no more water there, so the other levels include any that it then binds.", "cluster": {"centre": "In6", "centre's_charge": 1.67, "centre's_neighbours": [{"atoms": "In6–O5", "group": "O(Si), which leaves", "length_ang": 2.059, "bond_order": 0.5, "charge": -1.08, "hydrogen_bonds_accepted": 0}, {"atoms": "In6–O7", "group": "OH", "length_ang": 2.037, "bond_order": 0.63, "charge": -0.98, "hydrogen_bonds_accepted": 0, "angle_from_the_leaving_atom": 112}, {"atoms": "In6–O8", "group": "OH₂", "length_ang": 2.235, "bond_order": 0.29, "charge": -0.74, "hydrogen_bonds_accepted": 0, "angle_from_the_leaving_atom": 94}, {"atoms": "In6–O9", "group": "OH", "length_ang": 2.036, "bond_order": 0.63, "charge": -0.98, "hydrogen_bonds_accepted": 0, "angle_from_the_leaving_atom": 109}], "highest_filled_eV": -10.8, "lowest_empty_eV": 0.051}, "etchant_with_its_waters": {"molecules": "H₂O₂ + 3 H₂O", "highest_filled_eV": -10.452}}, "mechanism": "binding first: the metal takes a new group, beside its waters or in place of one, and the bond breaks afterwards", "lowest_path_found": [{"point": "the reactants' complex", "molecules": "InSiH₁₁O₉ + H₂O₂ + H₂O", "free_energy_at_25_C_kJ_per_mol": {"ωB97M-V": -34.4, "PBE0-D3(BJ)": -29.4, "r²SCAN-D4": -49.9, "LC-ωPBE-D3(BJ)": -28.1, "ωB97M-V in C-PCM": -43.6}, "energy_without_thermal_terms_by_ωB97M-V_kJ_per_mol": -107.5, "centre": "In6", "centre's_charge": 1.58, "centre's_neighbours": [{"atoms": "In6–O5", "group": "O(Si), which leaves", "length_ang": 2.146, "bond_order": 0.4, "charge": -1.05, "hydrogen_bonds_accepted": 1}, {"atoms": "In6–O7", "group": "OH", "length_ang": 2.101, "bond_order": 0.49, "charge": -0.95, "hydrogen_bonds_accepted": 1, "angle_from_the_leaving_atom": 94}, {"atoms": "In6–O8", "group": "OH₂", "length_ang": 2.313, "bond_order": 0.25, "charge": -0.71, "hydrogen_bonds_accepted": 0, "angle_from_the_leaving_atom": 90}, {"atoms": "In6–O9", "group": "OH₂", "length_ang": 2.28, "bond_order": 0.27, "charge": -0.74, "hydrogen_bonds_accepted": 0, "angle_from_the_leaving_atom": 94}, {"atoms": "In6–O12", "group": "OH₂", "length_ang": 2.339, "bond_order": 0.24, "charge": -0.71, "hydrogen_bonds_accepted": 0, "angle_from_the_leaving_atom": 173}, {"atoms": "In6–O14", "group": "OH", "length_ang": 2.095, "bond_order": 0.49, "charge": -0.92, "hydrogen_bonds_accepted": 1, "angle_from_the_leaving_atom": 97}]}, {"point": "saddle 1", "what": "Between the two ends of its descents, In6–O10 forms.", "unstable_mode_per_cm": "81i", "that_mode_mostly_changes": ["In6–O10"], "free_energy_at_25_C_kJ_per_mol": {"ωB97M-V": -11.1, "PBE0-D3(BJ)": -7.1, "r²SCAN-D4": -22.9, "LC-ωPBE-D3(BJ)": -4.8, "ωB97M-V in C-PCM": -22.0}, "energy_without_thermal_terms_by_ωB97M-V_kJ_per_mol": -88.6, "centre": "In6", "centre's_charge": 1.59, "centre's_neighbours": [{"atoms": "In6–O5", "group": "O(Si), which leaves", "length_ang": 2.105, "bond_order": 0.43, "charge": -1.05, "hydrogen_bonds_accepted": 1}, {"atoms": "In6–O7", "group": "OH", "length_ang": 2.088, "bond_order": 0.52, "charge": -0.95, "hydrogen_bonds_accepted": 1, "angle_from_the_leaving_atom": 98}, {"atoms": "In6–O8", "group": "OH₂", "length_ang": 2.29, "bond_order": 0.28, "charge": -0.73, "hydrogen_bonds_accepted": 0, "angle_from_the_leaving_atom": 89}, {"atoms": "In6–O9", "group": "OH₂", "length_ang": 2.286, "bond_order": 0.27, "charge": -0.73, "hydrogen_bonds_accepted": 0, "angle_from_the_leaving_atom": 90}, {"atoms": "In6–O10", "group": "OH(O)", "length_ang": 3.054, "bond_order": 0.08, "charge": -0.43, "hydrogen_bonds_accepted": 0, "angle_from_the_leaving_atom": 69}, {"atoms": "In6–O14", "group": "OH", "length_ang": 2.067, "bond_order": 0.55, "charge": -0.92, "hydrogen_bonds_accepted": 1, "angle_from_the_leaving_atom": 138}]}, {"point": "intermediate 1", "what": "an intermediate with the bond whole, and a new group other than water on the metal", "molecules": "InSiH₁₁O₁₀ + 2 H₂O", "free_energy_at_25_C_kJ_per_mol": {"ωB97M-V": -15.7, "PBE0-D3(BJ)": -10.0, "r²SCAN-D4": -30.3, "LC-ωPBE-D3(BJ)": -7.7, "ωB97M-V in C-PCM": -28.9}, "energy_without_thermal_terms_by_ωB97M-V_kJ_per_mol": -95.0, "centre": "In6", "centre's_charge": 1.56, "centre's_neighbours": [{"atoms": "In6–O5", "group": "O(Si), which leaves", "length_ang": 2.136, "bond_order": 0.4, "charge": -1.05, "hydrogen_bonds_accepted": 1}, {"atoms": "In6–O7", "group": "OH", "length_ang": 2.065, "bond_order": 0.59, "charge": -0.99, "hydrogen_bonds_accepted": 0, "angle_from_the_leaving_atom": 160}, {"atoms": "In6–O8", "group": "OH₂", "length_ang": 2.291, "bond_order": 0.27, "charge": -0.73, "hydrogen_bonds_accepted": 0, "angle_from_the_leaving_atom": 95}, {"atoms": "In6–O9", "group": "OH", "length_ang": 2.14, "bond_order": 0.43, "charge": -0.91, "hydrogen_bonds_accepted": 2, "angle_from_the_leaving_atom": 89}, {"atoms": "In6–O11", "group": "OH(O)", "length_ang": 2.424, "bond_order": 0.21, "charge": -0.4, "hydrogen_bonds_accepted": 0, "angle_from_the_leaving_atom": 77}, {"atoms": "In6–O14", "group": "OH₂", "length_ang": 2.305, "bond_order": 0.26, "charge": -0.73, "hydrogen_bonds_accepted": 0, "angle_from_the_leaving_atom": 80}]}, {"point": "saddle 2", "what": "Between the two ends of its descents, H19 moves from O11 to O12 and H21 moves from O12 to O9.", "unstable_mode_per_cm": "1204i", "that_mode_mostly_changes": ["O9–H21", "O12–H21", "O12–H19", "O11–H19"], "free_energy_at_25_C_kJ_per_mol": {"ωB97M-V": -6.6, "PBE0-D3(BJ)": -9.8, "r²SCAN-D4": -35.6, "LC-ωPBE-D3(BJ)": -6.0, "ωB97M-V in C-PCM": -18.6}, "energy_without_thermal_terms_by_ωB97M-V_kJ_per_mol": -63.3, "centre": "In6", "centre's_charge": 1.57, "centre's_neighbours": [{"atoms": "In6–O5", "group": "O(Si), which leaves", "length_ang": 2.14, "bond_order": 0.4, "charge": -1.06, "hydrogen_bonds_accepted": 1}, {"atoms": "In6–O7", "group": "OH₂", "length_ang": 2.295, "bond_order": 0.26, "charge": -0.71, "hydrogen_bonds_accepted": 0, "angle_from_the_leaving_atom": 164}, {"atoms": "In6–O8", "group": "OH", "length_ang": 2.099, "bond_order": 0.5, "charge": -0.95, "hydrogen_bonds_accepted": 1, "angle_from_the_leaving_atom": 96}, {"atoms": "In6–O9", "group": "OH", "length_ang": 2.173, "bond_order": 0.39, "charge": -0.84, "hydrogen_bonds_accepted": 1, "angle_from_the_leaving_atom": 94}, {"atoms": "In6–O11", "group": "OH(O)", "length_ang": 2.277, "bond_order": 0.31, "charge": -0.48, "hydrogen_bonds_accepted": 0, "angle_from_the_leaving_atom": 81}, {"atoms": "In6–O14", "group": "OH₂", "length_ang": 2.259, "bond_order": 0.29, "charge": -0.74, "hydrogen_bonds_accepted": 0, "angle_from_the_leaving_atom": 96}], "other_changing_bonds": [{"atoms": "O9–H21", "length_ang": 1.222, "bond_order": 0.41}, {"atoms": "O11–H19", "length_ang": 1.198, "bond_order": 0.43}, {"atoms": "O12–H19", "length_ang": 1.227, "bond_order": 0.41}, {"atoms": "O12–H21", "length_ang": 1.204, "bond_order": 0.43}]}, {"point": "intermediate 2", "what": "an intermediate with the bond whole, and a new group other than water on the metal", "molecules": "InSiH₁₁O₁₀ + 2 H₂O", "free_energy_at_25_C_kJ_per_mol": {"ωB97M-V": -26.4, "PBE0-D3(BJ)": -19.9, "r²SCAN-D4": -43.3, "LC-ωPBE-D3(BJ)": -17.5, "ωB97M-V in C-PCM": -31.6}, "energy_without_thermal_terms_by_ωB97M-V_kJ_per_mol": -106.0, "centre": "In6", "centre's_charge": 1.56, "centre's_neighbours": [{"atoms": "In6–O5", "group": "O(Si), which leaves", "length_ang": 2.152, "bond_order": 0.4, "charge": -1.06, "hydrogen_bonds_accepted": 1}, {"atoms": "In6–O7", "group": "OH₂", "length_ang": 2.296, "bond_order": 0.26, "charge": -0.71, "hydrogen_bonds_accepted": 0, "angle_from_the_leaving_atom": 169}, {"atoms": "In6–O8", "group": "OH", "length_ang": 2.091, "bond_order": 0.51, "charge": -0.95, "hydrogen_bonds_accepted": 1, "angle_from_the_leaving_atom": 96}, {"atoms": "In6–O9", "group": "OH₂", "length_ang": 2.264, "bond_order": 0.29, "charge": -0.73, "hydrogen_bonds_accepted": 0, "angle_from_the_leaving_atom": 94}, {"atoms": "In6–O11", "group": "O(O)", "length_ang": 2.166, "bond_order": 0.43, "charge": -0.58, "hydrogen_bonds_accepted": 1, "angle_from_the_leaving_atom": 84}, {"atoms": "In6–O14", "group": "OH₂", "length_ang": 2.286, "bond_order": 0.27, "charge": -0.73, "hydrogen_bonds_accepted": 0, "angle_from_the_leaving_atom": 97}]}, {"point": "saddle 3", "what": "Between the two ends of its descents, H20 moves from O9 to O12 and H27 moves from O12 to O5.", "unstable_mode_per_cm": "659i", "that_mode_mostly_changes": ["O5–H27", "O12–H27", "O9–H20"], "free_energy_at_25_C_kJ_per_mol": {"ωB97M-V": 2.7, "PBE0-D3(BJ)": -0.5, "r²SCAN-D4": -26.0, "LC-ωPBE-D3(BJ)": 3.9, "ωB97M-V in C-PCM": -6.9}, "energy_without_thermal_terms_by_ωB97M-V_kJ_per_mol": -54.4, "centre": "In6", "centre's_charge": 1.57, "centre's_neighbours": [{"atoms": "In6–O5", "group": "O(Si), which leaves", "length_ang": 2.2, "bond_order": 0.34, "charge": -0.99, "hydrogen_bonds_accepted": 1}, {"atoms": "In6–O7", "group": "OH₂", "length_ang": 2.317, "bond_order": 0.25, "charge": -0.71, "hydrogen_bonds_accepted": 0, "angle_from_the_leaving_atom": 86}, {"atoms": "In6–O8", "group": "OH₂", "length_ang": 2.309, "bond_order": 0.26, "charge": -0.71, "hydrogen_bonds_accepted": 0, "angle_from_the_leaving_atom": 170}, {"atoms": "In6–O9", "group": "OH", "length_ang": 2.129, "bond_order": 0.45, "charge": -0.89, "hydrogen_bonds_accepted": 1, "angle_from_the_leaving_atom": 90}, {"atoms": "In6–O11", "group": "O(O)", "length_ang": 2.174, "bond_order": 0.41, "charge": -0.58, "hydrogen_bonds_accepted": 1, "angle_from_the_leaving_atom": 92}, {"atoms": "In6–O14", "group": "OH", "length_ang": 2.123, "bond_order": 0.45, "charge": -0.91, "hydrogen_bonds_accepted": 2, "angle_from_the_leaving_atom": 96}], "other_changing_bonds": [{"atoms": "O5–H27", "length_ang": 1.277, "bond_order": 0.35}, {"atoms": "O9–H20", "length_ang": 1.392, "bond_order": 0.28}, {"atoms": "O12–H20", "length_ang": 1.089, "bond_order": 0.56}, {"atoms": "O12–H27", "length_ang": 1.151, "bond_order": 0.48}], "other_imaginary_modes_counted_as_real_per_cm": ["47i"]}, {"point": "intermediate 3", "what": "an intermediate with the bond whole, and a new group other than water on the metal", "molecules": "InSiH₁₁O₁₀ + 2 H₂O", "free_energy_at_25_C_kJ_per_mol": {"ωB97M-V": -7.0, "PBE0-D3(BJ)": -3.7, "r²SCAN-D4": -26.9, "LC-ωPBE-D3(BJ)": 0.5, "ωB97M-V in C-PCM": -19.7}, "energy_without_thermal_terms_by_ωB97M-V_kJ_per_mol": -79.3, "centre": "In6", "centre's_charge": 1.57, "centre's_neighbours": [{"atoms": "In6–O5", "group": "OH(Si), which leaves", "length_ang": 2.362, "bond_order": 0.23, "charge": -0.89, "hydrogen_bonds_accepted": 0}, {"atoms": "In6–O7", "group": "OH", "length_ang": 2.102, "bond_order": 0.47, "charge": -0.91, "hydrogen_bonds_accepted": 2, "angle_from_the_leaving_atom": 87}, {"atoms": "In6–O8", "group": "OH₂", "length_ang": 2.275, "bond_order": 0.29, "charge": -0.73, "hydrogen_bonds_accepted": 0, "angle_from_the_leaving_atom": 180}, {"atoms": "In6–O9", "group": "OH₂", "length_ang": 2.283, "bond_order": 0.27, "charge": -0.71, "hydrogen_bonds_accepted": 0, "angle_from_the_leaving_atom": 91}, {"atoms": "In6–O11", "group": "O(O)", "length_ang": 2.221, "bond_order": 0.36, "charge": -0.55, "hydrogen_bonds_accepted": 2, "angle_from_the_leaving_atom": 87}, {"atoms": "In6–O14", "group": "OH", "length_ang": 2.087, "bond_order": 0.52, "charge": -0.93, "hydrogen_bonds_accepted": 1, "angle_from_the_leaving_atom": 86}]}, {"point": "saddle 4", "what": "Between the two ends of its descents, In6–O5 breaks.", "unstable_mode_per_cm": "62i", "that_mode_mostly_changes": ["O5–In6"], "free_energy_at_25_C_kJ_per_mol": {"ωB97M-V": 8.4, "PBE0-D3(BJ)": 8.4, "r²SCAN-D4": -10.4, "LC-ωPBE-D3(BJ)": 15.1, "ωB97M-V in C-PCM": 2.1}, "energy_without_thermal_terms_by_ωB97M-V_kJ_per_mol": -65.8, "centre": "In6", "centre's_charge": 1.58, "centre's_neighbours": [{"atoms": "In6–O5", "group": "OH(Si), which leaves", "length_ang": 3.173, "bond_order": 0.05, "charge": -0.93, "hydrogen_bonds_accepted": 0}, {"atoms": "In6–O7", "group": "OH₂", "length_ang": 2.215, "bond_order": 0.32, "charge": -0.74, "hydrogen_bonds_accepted": 0, "angle_from_the_leaving_atom": 165}, {"atoms": "In6–O8", "group": "OH₂", "length_ang": 2.346, "bond_order": 0.25, "charge": -0.71, "hydrogen_bonds_accepted": 0, "angle_from_the_leaving_atom": 109}, {"atoms": "In6–O9", "group": "OH", "length_ang": 2.071, "bond_order": 0.55, "charge": -0.93, "hydrogen_bonds_accepted": 1, "angle_from_the_leaving_atom": 78}, {"atoms": "In6–O11", "group": "O(O)", "length_ang": 2.108, "bond_order": 0.52, "charge": -0.61, "hydrogen_bonds_accepted": 0, "angle_from_the_leaving_atom": 68}, {"atoms": "In6–O14", "group": "OH", "length_ang": 2.127, "bond_order": 0.45, "charge": -0.88, "hydrogen_bonds_accepted": 2, "angle_from_the_leaving_atom": 79}], "other_imaginary_modes_counted_as_real_per_cm": ["117i"]}, {"point": "the products' complex", "molecules": "InH₉O₇ + SiH₄O₄ + H₂O", "free_energy_at_25_C_kJ_per_mol": {"ωB97M-V": -13.5, "PBE0-D3(BJ)": -11.2, "r²SCAN-D4": -33.2, "LC-ωPBE-D3(BJ)": -6.9, "ωB97M-V in C-PCM": -22.7}, "energy_without_thermal_terms_by_ωB97M-V_kJ_per_mol": -83.4, "centre": "In6", "centre's_charge": 1.57, "centre's_neighbours": [{"atoms": "In6–O5", "group": "OH(Si), which leaves", "length_ang": 4.15, "bond_order": 0, "charge": -0.89, "hydrogen_bonds_accepted": 1}, {"atoms": "In6–O7", "group": "OH₂", "length_ang": 2.281, "bond_order": 0.28, "charge": -0.73, "hydrogen_bonds_accepted": 0}, {"atoms": "In6–O8", "group": "OH₂", "length_ang": 2.294, "bond_order": 0.27, "charge": -0.74, "hydrogen_bonds_accepted": 0}, {"atoms": "In6–O9", "group": "OH", "length_ang": 2.097, "bond_order": 0.5, "charge": -0.96, "hydrogen_bonds_accepted": 1}, {"atoms": "In6–O11", "group": "O(O)", "length_ang": 2.219, "bond_order": 0.35, "charge": -0.53, "hydrogen_bonds_accepted": 2}, {"atoms": "In6–O12", "group": "OH₂", "length_ang": 2.311, "bond_order": 0.25, "charge": -0.71, "hydrogen_bonds_accepted": 0}, {"atoms": "In6–O14", "group": "OH", "length_ang": 2.084, "bond_order": 0.51, "charge": -0.92, "hydrogen_bonds_accepted": 1}]}], "barrier": {"at_25_C_kJ_per_mol": {"ωB97M-V": 42.8, "PBE0-D3(BJ)": 37.8, "r²SCAN-D4": 39.5, "LC-ωPBE-D3(BJ)": 43.2, "ωB97M-V in C-PCM": 45.7}, "range_over_the_methods_kJ_per_mol": 7.9, "that_range_as_percent_of_ωB97M-V's_barrier": 18, "by_ωB97M-V_it_runs": "from the reactants' complex to saddle 4", "its_parts_by_ωB97M-V_kJ_per_mol": {"energy_in_a_vacuum": 45.9, "the_continuum": -4.1, "zero_point_energy": -1.6, "thermal_enthalpy": -3.0, "minus_T_times_entropy": 5.6}, "the_same_rise_by_the_structures'_B3LYP-D4_kJ_per_mol": 36.8}, "rates": [{"celsius": 25, "barrier_by_ωB97M-V_kJ_per_mol": 42.8, "log10_of_the_rate_per_second_with_1_mol_per_L_of_etchant": {"ωB97M-V": 5.3, "PBE0-D3(BJ)": 6.2, "r²SCAN-D4": 5.9, "LC-ωPBE-D3(BJ)": 5.2, "ωB97M-V in C-PCM": 4.8}}, {"celsius": 80, "barrier_by_ωB97M-V_kJ_per_mol": 43.8, "log10_of_the_rate_per_second_with_1_mol_per_L_of_etchant": {"ωB97M-V": 6.4, "PBE0-D3(BJ)": 7.1, "r²SCAN-D4": 6.9, "LC-ωPBE-D3(BJ)": 6.3, "ωB97M-V in C-PCM": 6.0}}], "net_reaction": {"about": "That bond's reaction with the neutral reagent, between separate molecules in the continuum with no explicit water, each at 1 mol/L but for water, which is pure. Against eight measured equilibria, ωB97M-V's net reactions are 28 kJ/mol (109%) too favourable for the four in which HF replaces a borate's OH, and 6 (47%) off on average for the rest.", "smiles": "OO + O[Si](O)(O)[O][In]([OH])([OH])<-[OH2] >> O[O][In]([OH])([OH])<-[OH2] + O[Si](O)(O)O", "free_energy_at_25_C_kJ_per_mol": {"ωB97M-V": 25.1, "PBE0-D3(BJ)": 25.5, "r²SCAN-D4": 20.7, "LC-ωPBE-D3(BJ)": 29.1, "CCSD(T)": 27.3, "ωB97M-V in C-PCM": 30.9}, "energy_without_thermal_terms_by_ωB97M-V_kJ_per_mol": 33.6}, "other_saddles_or_held_points": {"about": "These are the structures' own B3LYP-D4 energies, with no thermal terms, above the reactants' complex. None is on the paths above.", "list": [{"between": ["the reactants' complex", "an intermediate with the bond whole, and a new group other than water on the metal"], "is_a_saddle": true, "energy_kJ_per_mol": 40.5, "changing_bonds_ang": ["In–O 3.21"]}, {"between": ["the products' complex", "an intermediate with the bond whole, and a new group other than water on the metal"], "is_a_saddle": true, "energy_kJ_per_mol": 49.4, "changing_bonds_ang": ["O–In 3.45"]}, {"between": ["the products' complex", "intermediate 1"], "is_a_saddle": true, "energy_kJ_per_mol": 54.7, "changing_bonds_ang": ["O–In 2.89"]}, {"between": ["the products' complex", "intermediate 2"], "is_a_saddle": true, "energy_kJ_per_mol": 58.3, "changing_bonds_ang": ["O–In 2.38", "O–H 1.22", "O–H 1.40", "O–H 1.08", "O–H 1.20"]}]}, "starts_in_the_search": 10592, "doubts": ["Some of these results are doubtful; see the notes after them."], "series": ["M(OH)₂(H₂O)–OSi(OH)₃, in which what changes is the element M", "In(OH)₂(H₂O)–OSi(OH)₃ with each etchant"], "structures_ang": {"the separate cluster": ["O 2.637 -1.007 -1.370", "Si 1.755 -0.518 -0.073", "O 2.946 -0.268 1.030", "O 0.737 -1.738 0.425", "O 0.824 0.752 -0.333", "In -1.187 1.189 -0.263", "O -1.655 2.338 1.352", "O -1.777 -0.872 0.371", "O -1.898 1.380 -2.162", "H 2.163 -1.210 -2.189", "H 2.693 0.093 1.893", "H 1.091 -2.623 0.600", "H -2.436 2.879 1.154", "H -0.930 -1.384 0.488", "H -2.726 1.885 -2.152", "H -2.238 -0.895 1.228"], "the reactants' complex": ["O 1.864 1.929 2.705", "Si 1.696 1.153 1.255", "O 2.946 0.079 1.179", "O 1.851 2.340 0.133", "O 0.285 0.388 1.081", "In -0.987 0.344 -0.647", "O -0.264 2.159 -1.422", "O -2.680 1.334 0.577", "O 0.567 -0.689 -1.959", "O -0.107 -1.876 2.336", "O -0.119 -2.767 1.195", "O -2.538 0.453 -2.394", "O 2.053 -2.106 -0.247", "O -1.798 -1.557 -0.305", "H 2.033 1.380 3.485", "H 2.752 -0.738 0.662", "H 1.076 2.385 -0.508", "H -0.907 2.869 -1.273", "H -3.142 2.045 0.101", "H 1.126 -0.050 -2.430", "H 1.188 -1.243 -1.406", "H 0.077 -0.979 1.907", "H -2.345 1.747 1.391", "H -2.764 -0.417 -2.763", "H -2.228 0.984 -3.146", "H 2.577 -2.873 -0.523", "H 1.306 -2.457 0.312", "H -0.849 -2.353 0.597", "H -2.670 -1.482 0.109"], "saddle 1": ["O -1.591 -1.430 2.129", "Si -0.007 -1.021 2.008", "O 0.913 -2.223 2.659", "O 0.358 0.309 2.924", "O 0.382 -0.652 0.493", "In -0.942 -0.093 -1.045", "O -2.656 -1.021 -0.297", "O -0.123 -1.806 -2.327", "O -1.545 1.764 0.143", "O 1.617 1.572 -1.141", "O 1.146 2.586 -2.058", "O 2.107 -2.159 -0.906", "O 0.748 2.487 1.308", "O -0.939 1.135 -2.707", "H -2.826 -1.856 -0.760", "H 0.717 -3.134 2.393", "H 0.266 0.276 3.887", "H -2.107 -1.334 1.273", "H -0.681 -2.600 -2.279", "H -1.948 2.443 -0.422", "H -0.755 2.194 0.570", "H 1.379 1.947 -0.256", "H 0.758 -2.063 -1.929", "H 2.858 -1.637 -1.225", "H 1.621 -1.566 -0.274", "H 0.958 3.334 1.729", "H 0.716 1.808 2.023", "H -0.741 0.610 -3.498", "H 0.319 2.130 -2.414"], "intermediate 1": ["O 2.957 0.446 0.251", "Si 1.667 1.168 -0.498", "O 2.074 2.764 -0.554", "O 1.460 0.609 -2.026", "O 0.379 0.853 0.404", "In -1.022 -0.749 0.215", "O -2.659 -1.948 0.593", "O 0.562 -2.402 0.147", "O -0.950 -0.513 -1.910", "O -1.673 2.334 0.920", "O -2.447 1.191 0.496", "O -2.737 1.439 -2.097", "O 2.100 -1.392 2.109", "O -0.591 -0.858 2.477", "H 3.842 0.513 -0.136", "H 1.546 3.343 -1.124", "H 0.587 0.128 -2.140", "H -3.137 -2.101 -0.236", "H 1.033 -2.441 -0.701", "H -2.055 0.708 -2.186", "H -1.155 -1.339 -2.373", "H -0.744 1.973 0.775", "H 1.249 -2.209 0.839", "H -2.664 1.409 -0.469", "H -2.320 2.231 -2.469", "H 2.777 -1.816 2.657", "H 2.562 -0.718 1.555", "H -1.023 -1.612 2.909", "H 0.381 -1.013 2.570"], "saddle 2": ["O 3.232 2.088 -0.388", "Si 2.401 0.673 -0.228", "O 2.762 -0.058 1.191", "O 3.061 -0.306 -1.399", "O 0.816 0.862 -0.391", "In -0.751 -0.161 0.646", "O -2.757 -1.094 1.257", "O 0.479 -1.014 2.118", "O -1.377 1.592 1.767", "O -1.097 1.142 -2.143", "O -1.971 0.665 -1.089", "O -2.808 2.586 0.103", "O 1.817 -2.771 -1.190", "O -0.659 -2.039 -0.608", "H 2.916 2.852 0.116", "H 1.965 -0.487 1.634", "H 3.054 0.018 -2.313", "H -3.060 -0.805 2.135", "H -2.434 1.662 -0.612", "H -1.859 1.362 2.576", "H -2.127 2.195 1.015", "H 1.881 -3.287 -2.008", "H 0.438 -1.982 2.078", "H -0.216 1.161 -1.670", "H -2.742 -2.065 1.291", "H -1.143 -1.936 -1.443", "H 2.332 -1.947 -1.358", "H -2.425 3.413 -0.229", "H 0.273 -2.319 -0.858"], "intermediate 2": ["O 3.671 1.691 0.298", "Si 2.617 0.455 -0.002", "O 2.948 -0.769 1.051", "O 3.018 0.038 -1.544", "O 1.064 0.867 0.124", "In -0.537 -0.461 0.677", "O -2.483 -1.639 0.989", "O 0.583 -1.572 2.050", "O -1.396 0.954 2.222", "O -0.705 1.316 -1.736", "O -1.623 0.535 -0.910", "O -2.997 2.258 0.561", "O 0.702 -0.684 -2.928", "O -0.041 -2.125 -0.810", "H 3.755 1.982 1.218", "H 2.138 -1.137 1.510", "H 2.275 -0.257 -2.116", "H -2.692 -2.228 0.244", "H -2.529 1.686 -0.116", "H -1.868 0.512 2.947", "H -2.064 1.541 1.759", "H 0.564 -0.895 -3.864", "H 0.448 -1.230 2.947", "H 0.091 1.395 -1.133", "H -3.264 -1.069 1.096", "H 0.248 -1.727 -1.678", "H 0.111 0.083 -2.712", "H -2.727 3.169 0.369", "H 0.692 -2.688 -0.513"], "saddle 3": ["O -2.741 -0.704 0.448", "Si -1.504 -1.401 1.256", "O -2.003 -1.483 2.824", "O -1.208 -2.941 0.783", "O -0.174 -0.479 1.062", "In 0.330 0.917 -0.563", "O -0.354 2.586 0.891", "O 0.810 2.668 -1.990", "O 2.304 1.086 0.215", "O -1.856 0.337 -2.541", "O -1.731 1.008 -1.247", "O 1.990 -0.440 2.112", "O 0.488 -3.093 -1.303", "O 0.602 -0.566 -2.059", "H -2.450 -0.018 -0.235", "H -1.566 -2.123 3.404", "H -0.580 -3.045 0.015", "H -0.803 2.216 1.670", "H 0.032 3.203 -2.223", "H 2.282 0.288 1.356", "H 2.505 2.002 0.460", "H -0.985 -0.144 -2.605", "H 1.461 3.296 -1.634", "H -0.992 3.202 0.495", "H 1.970 0.015 2.970", "H 1.371 -3.359 -1.005", "H 0.909 -0.554 1.733", "H 0.588 -2.140 -1.605", "H 1.306 -0.334 -2.683"], "intermediate 3": ["O -2.664 -1.060 0.570", "Si -1.460 -2.038 1.070", "O -2.022 -2.772 2.412", "O -0.975 -3.125 -0.040", "O -0.114 -1.096 1.350", "In 0.735 0.155 -0.465", "O 0.811 1.803 0.838", "O 1.570 1.363 -2.203", "O 2.880 -0.397 0.091", "O -1.670 1.992 -0.109", "O -1.363 0.772 -0.854", "O -0.826 1.803 -3.273", "O 0.191 0.750 3.172", "O 0.491 -1.591 -1.580", "H -2.318 -0.324 -0.020", "H -1.522 -3.511 2.790", "H -0.369 -2.695 -0.724", "H 1.511 2.429 0.598", "H 2.149 0.843 -2.783", "H 3.019 -1.351 0.219", "H 3.178 0.024 0.916", "H -0.804 2.177 0.345", "H 0.773 1.618 -2.755", "H 0.474 1.315 2.397", "H -1.179 1.435 -2.415", "H -0.630 1.148 3.499", "H -1.121 2.725 -3.303", "H -0.094 -0.473 2.145", "H 1.349 -1.919 -1.889"], "saddle 4": ["O 2.556 0.352 1.561", "Si 2.807 -1.123 0.907", "O 2.079 -2.349 1.707", "O 4.431 -1.327 0.993", "O 2.215 -1.167 -0.622", "In -0.877 -0.651 -0.131", "O -2.870 0.266 0.174", "O -2.115 -2.044 -1.557", "O -0.503 -2.286 1.084", "O 1.008 0.799 -1.958", "O -0.254 0.084 -2.007", "O -2.692 2.777 -0.572", "O 0.036 2.848 -0.453", "O 0.000 0.798 1.154", "H 1.592 0.628 1.481", "H 1.096 -2.420 1.511", "H 4.804 -2.187 0.749", "H -3.577 -0.155 -0.342", "H -1.544 -2.537 -2.171", "H -3.075 3.401 0.064", "H -0.807 -3.098 0.649", "H 0.770 1.649 -1.502", "H -2.615 -2.723 -1.074", "H 1.983 -0.336 -1.108", "H -2.858 1.241 -0.099", "H -1.716 2.944 -0.548", "H 0.574 3.599 -0.161", "H 0.054 2.168 0.290", "H -0.500 0.851 1.983"], "the products' complex": ["O -2.695 -2.924 2.613", "Si -1.763 -1.810 1.857", "O -1.003 -2.638 0.685", "O -2.658 -0.562 1.344", "O -0.653 -1.143 2.906", "In 0.575 1.067 -0.385", "O 0.824 0.904 1.877", "O 0.236 1.539 -2.604", "O 2.656 0.858 -0.537", "O 1.851 -1.660 -0.779", "O 0.496 -1.116 -0.780", "O 0.842 3.352 -0.166", "O -0.234 -0.978 -3.331", "O -1.467 1.273 -0.019", "H -3.238 -2.643 3.364", "H -0.388 -2.083 0.098", "H -2.202 0.169 0.796", "H 0.303 0.166 2.291", "H 1.014 1.933 -3.031", "H 1.668 3.603 0.280", "H 2.972 1.248 -1.365", "H 2.394 -0.822 -0.734", "H 0.083 0.660 -3.057", "H 1.749 0.747 2.127", "H 0.131 3.767 0.352", "H 0.044 -1.178 -2.390", "H -0.027 -1.747 3.336", "H 0.425 -1.408 -3.896", "H -1.939 1.426 -0.851"]}, "notes_on_the_results": {"doubts": ["For saddle 4: a further imaginary mode of 117i cm⁻¹ remained, though it was pushed along that mode and relaxed again."]}, "run_times": ["search by a learned potential (OrbMol-v2) plus a model of solvation (29 atoms): 795 s on 32 vCPUs (Intel Xeon).", "convergence of saddles, with the descents to their ends, by B3LYP-D4 in C-PCM water, in PySCF, 12 runs (29 atoms): 406 to 1,175 s each on 16 vCPUs (AMD EPYC, Intel Xeon).", "relaxation of the lowest candidates by B3LYP-D4 in C-PCM water, in PySCF, 7 runs (29 atoms): 477 to 721 s each on 16 vCPUs (AMD EPYC, Intel Xeon).", "search by a learned potential (OrbMol-v2) plus a model of solvation, 6 runs (11 to 29 atoms): 90 to 3,225 s each on 16 vCPUs (AMD EPYC, Intel Xeon).", "vibrations by B3LYP-D4 in C-PCM water, in PySCF, 13 runs (29 atoms): 669 to 1,206 s each on 32 vCPUs (AMD EPYC, Intel Xeon).", "def2-TZVPD single points in PySCF, in four functionals in SMD water, and in ωB97M-V also in C-PCM and a vacuum, 18 runs (29 atoms): 693 to 1,288 s each on 8 vCPUs (AMD EPYC, Intel Xeon).", "relaxation of the lowest candidates by B3LYP-D4 in C-PCM water, in PySCF (16 atoms): 322 s on 8 vCPUs (AMD EPYC).", "vibrations by B3LYP-D4 in C-PCM water, in PySCF (16 atoms): 170 s on 16 vCPUs (AMD EPYC).", "relaxation of the lowest candidates by B3LYP-D4 in C-PCM water, in PySCF, 4 runs (4 to 13 atoms): 19 to 131 s each on 4 vCPUs (AMD EPYC, Intel Xeon).", "vibrations by B3LYP-D4 in C-PCM water, in PySCF, 4 runs (4 to 13 atoms): 13 to 184 s each on 4 vCPUs (AMD EPYC, Intel Xeon).", "search by a learned potential (OrbMol-v2) plus a model of solvation, 2 runs (4 to 9 atoms): 60 to 208 s each on 4 vCPUs (AMD EPYC).", "def2-TZVPD single points in PySCF, in four functionals in SMD water, and in ωB97M-V also in C-PCM and a vacuum, 5 runs (4 to 16 atoms): 22 to 382 s each on 4 vCPUs (AMD EPYC, Intel Xeon)."]}